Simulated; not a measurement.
{"formula": "MnNiRh2", "space_group": "P4/mmm", "property": "magnetic ground state among collinear orders", "method": {"name": "r²SCAN", "program": "dft", "known_error": "On metals of V to Ni other than oxides and halides in our tests, it told rightly whether a magnet has a net moment or is an antiferromagnet in 82 of 96, made strong magnets' net moments 14% too large on average, and gave moments to 13 of 22 that have no magnetic order. Its competing phases and elements may have used any of our builds. Put on one zero, their energies agreed within 0.13 meV per atom in nine of ten, but about one magnetic run in fifty ended in another state."}, "notes": ["The moments are spins alone, and a site's is that within a sphere whose radius is about 0.4 of its atom's shortest bond.", "Plain r²SCAN's moments in the antiferromagnetic metals that we tested were about right where the measured ones are large, but 1 to 2 μB too high where those are about 2 μB or less. Plain r²SCAN also gives moments, small or large, to many metals that have no magnetic order."], "caution": "Some of these results are doubtful; see the notes after them.", "structure": {"cell": {"a": 3.807, "c": 3.559}, "sites": [["Mn", "1a", 0, 0, 0], ["Ni", "1c", 0.5, 0.5, 0], ["Rh", "2e", 0, 0.5, 0.5]], "relaxed_in": "r²SCAN", "starting_structure": "a calculated one from the Alexandria database"}, "values": {"magnetic_order": "antiferromagnetic", "kind_of_order_is_decided_in_this_method": true, "net_moment_μB_per_formula_unit": 0.0, "site_moments_μB": {"Mn": [3.66, -3.66], "Rh": [0.18, -0.18, 0.0]}, "list_of_orders": [{"order": "the ground state's order (spins opposed in none of the Mn–Mn pairs at 3.58 Å and half at 3.79 Å)", "energy_meV_per_magnetic_atom": -37}, {"order": "parallel spins", "energy_meV_per_magnetic_atom": 0}, {"order": "spins opposed in all of the Mn–Mn pairs at 3.58 Å and half at 3.79 Å", "energy_meV_per_magnetic_atom": 3.0}, {"order": "spins opposed in all of the Mn–Mn pairs at 3.58 Å and none at 3.79 Å", "energy_meV_per_magnetic_atom": 5.5}]}, "ground_state": {"method": "r²SCAN", "program": "dft", "energy_above_hull_meV_per_atom": 41}, "notes_on_the_results": {"notes": ["By their coarse meshes of k-points, the list's energies can be several meV off.", "Spins are parallel out to 3.56 Å, and opposed in half of the Mn–Mn pairs at 3.81 Å and in half at 5.21 Å. The spins form alternating (100) layers, 3.8 Å apart.", "This is the lowest state found from six collinear starts. The list's distances and energies, per Mn, are from rougher runs with fewer k-points, on the structure relaxed from parallel spins. With the two compared states relaxed and with the full k-points, this state lies 38 meV per Mn below parallel spins. The list leaves out further states, from +35 up.", "In its magnetic order, a distortion strains the crystal by up to 0.3%, which is averaged out in the structure that is given."]}}